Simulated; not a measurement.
{"property": "migration barrier of a dopant or an impurity", "host": "WSe2", "host_structure": "bulk 2H", "guest": "Cr", "defect": "interstitial Cr", "charge": 1, "unpaired_electrons": 5, "choice_of_charge": "A rough first look in r²SCAN tried the charges +3, +2, +1 and 0, and set aside +3 and 0, for which it had no lowest form that held its carriers. This one was taken as the lowest of the rest over part of the gap. It needn't be the stable one at a given Fermi level.", "definition": "The highest point of the lowest path that was found on which the guest can travel without end in at least one direction, counted from the defect's lowest form (a form is a relaxed local minimum), at a fixed charge and spin. As for diffusion in equilibrium, the path needn't pass through that form, though a guest that starts there has to get out of it first. The guest may take a host atom's site while that atom stays beside it (within 3.3 Å for the lowest form, unless the path has a lower one, and about 4.7 Å on the way, or 0.3 Å more in the larger cell). It leaves out the energy to form the defect, and any trapping at others.", "method": "Plane-wave PAW DFT in our DFT code, on the host's measured lattice (Schutte et al., 1987, doi:10.1016/0022-4596(87)90057-0), with the supercell fixed and all atoms free, but for one far atom in each layer, whose two coordinates along the layer were fixed to keep the layers in register. Forms were relaxed from many starts and joined by climbing-image elastic bands, in r²SCAN at 420 eV, in 72 sites with one mean-value k-point. The search then went on from its low forms and hops in 192 sites with one mean-value k-point. In all it took 71 relaxations and 29 bands in r²SCAN. r²SCAN's barrier is from single points on the deciding structures, at 520 eV with 2×2×2 k-points. HSE06's adds to each of those the change from r²SCAN to HSE06 in the 72-site cell, where both relaxed the forms and the bands. HSE06 had no search of its own. The number of unpaired electrons was held, and a path on which it changes could be lower. A charged cell has a uniform background, and no correction, which would nearly cancel in a barrier. There is no zero-point, thermal, spin–orbit or added dispersion term.", "known_errors": "Against measured barriers of interstitials, r²SCAN missed 13 in covalent semiconductors, mostly silicon, by 0.11 eV on average (at worst 0.75 too low); 5 of H, Li and He in TiO₂, SnO₂ and In₂O₃ by 0.42 eV on average (at worst 1.15 too low); and 10 loosely measured ones, most in nitrides, by 0.43 eV on average (at worst 1.15 too low). HSE06 did about as well. None was of a halogen or in HfO₂, ZrO₂ or Al₂O₃, and a measured barrier can include trapping or be along a harder direction. The search can miss a lower form or path. A second one, with other random starts and twice the effort, moved 3 of 97 barriers by over 0.1 eV. VASP, on the same structures, came within 0.02 eV of 18 r²SCAN barriers of closed-shell defects in hosts with a gap, on average, and 0.11 at worst.", "migration_barrier_eV": {"r2SCAN": 0.67, "HSE06": 0.56}, "r2SCAN_barrier_is_for_travel": "within the (0 0 1) plane", "directions": {"about": "These are r²SCAN's as relaxed, and those by extent count from form A. Directions and planes are in the conventional cell, and stand for their equivalents, which together may span more dimensions than one path does. All but the lowest had a lighter search, and so are upper bounds.", "r2SCAN_barriers_by_extent_of_travel_eV": {"within the (0 0 1) plane": 0.66}}, "path": {"about": "Structures and energies here are r²SCAN's as relaxed, before the final single points, and energies count from form A. A letter stands for all of a form's copies by symmetry, and a hop may be taken either way. Up to five of the lowest forms are listed, with those on the path. Other atoms than those named may lie well off their sites.", "forms": {"A": {"r2SCAN_energy_eV": 0.0, "is": "Cr between the sites. Nearest to the guest are 6 Se at 2.54 to 2.55 Å."}, "B": {"r2SCAN_energy_eV": 0.31, "is": "Cr between the sites. Nearest to the guest are 4 Se at 2.32 to 2.39 Å and 1 W at 2.88 Å."}, "C": {"r2SCAN_energy_eV": 4.28, "is": "Cr between the sites. Nearest to the guest are 3 Se at 2.35 Å, 3 W at 2.35 to 2.38 Å and 3 Se at 2.79 to 2.81 Å."}}, "hops": [{"hop": 1, "between": ["B", "A"], "largest_moves": "Cr by 1.9 Å", "r2SCAN_energies_along_it_eV": [0.31, 0.41, 0.66, 0.22, 0.0], "is_the_highest": true}], "a_sequence_of_hops_that_repeats": [1, 1], "at_the_highest_saddle": "Nearest to the guest are 3 Se at 2.32 to 2.36 Å."}, "r2SCAN_as_relaxed_by_sites_in_the_supercell_eV": {"72": 0.72, "192": 0.67, "72, for the larger cell's form and saddle": 0.72}, "structures": {"about": "The cells are the host's measured ones. The atoms are those within 4.5 Å of the guest, in Å from it, as r²SCAN relaxed them. The saddle needn't lie beside the lowest form.", "space_group": "P6_3/mmc (194)", "conventional_cell_ang": [[3.282, 0.0, 0.0], [-1.641, 2.842, 0.0], [0.0, 0.0, 12.96]], "supercell_ang": [[13.128, 0.0, 0.0], [-6.564, 11.369, 0.0], [0.0, 0.0, 25.92]], "lowest_form": ["Cr 0.00 0.00 0.00", "Se 0.00 1.93 1.65", "Se 1.67 -0.97 1.65", "Se 0.00 -1.93 -1.66", "Se -1.68 0.97 -1.66", "Se -1.68 -0.97 1.65", "Se 1.68 0.97 -1.66", "W 1.65 0.95 3.30", "W -1.65 0.95 3.30", "W 0.00 -1.91 3.30", "W -1.65 -0.95 -3.31", "W 1.65 -0.95 -3.31", "W 0.00 1.91 -3.31", "Se 3.28 1.89 1.61", "Se -3.28 1.89 1.61", "Se -3.28 -1.89 -1.62", "Se 3.28 -1.89 -1.62", "Se 0.00 3.79 -1.62", "Se 0.00 -3.79 1.61"], "highest_saddle": ["Cr 0.00 0.00 0.00", "Se 0.00 0.94 2.12", "Se 1.80 -0.20 -1.51", "Se -1.80 -0.20 -1.51", "Se 0.00 2.67 -1.39", "Se 1.62 -1.93 1.88", "Se -1.63 -1.93 1.89", "W 0.00 0.77 -3.08", "Se 0.00 -2.96 -1.43", "Se 3.26 0.87 1.89", "Se -3.27 0.87 1.90", "W 1.68 -0.09 3.62", "W -1.69 -0.09 3.63", "W 1.66 -2.08 -3.13", "W -1.66 -2.08 -3.13", "Se 1.63 3.71 1.89", "Se -1.64 3.71 1.89", "Se -3.30 2.70 -1.41", "Se 3.30 2.70 -1.41"]}, "warnings_in_any_run_including_those_set_aside": {"cutoff_below_recommended": "The cutoff of 420 eV is below the recommended 500 eV.", "changed_orbitals": "An atom's p, d or f electrons moved to other orbitals or atoms between two SCF runs.", "changed_spin": "The magnetic moment of an atom or the cell changed by 0.2 Bohr magnetons between two SCF runs.", "neb_end_point": "The first end point has a residual force of 0.0934 eV/Å, so the barrier from this end point is underestimated.", "neb_electronic_states": "The barrier may be based on energies from two different electronic states."}, "run_times": ["a first look at one charge, with several r²SCAN relaxations side by side, in our DFT code (73 atoms): 1,396 s on 16 vCPUs (AMD EPYC).", "a stretch of the search, which is many r²SCAN relaxations and elastic bands, in our DFT code, 2 runs (73 atoms): 5,180 to 6,998 s each on 16 vCPUs (AMD EPYC).", "r²SCAN single point, in our DFT code, 2 runs (73 atoms): 41 to 82 s each on 16 vCPUs (AMD EPYC).", "a stretch of the search, which is many r²SCAN relaxations and elastic bands, in our DFT code (193 atoms): 7,171 s on 32 vCPUs (Intel Xeon).", "r²SCAN single point, at the higher cutoff and on the finer mesh, in our DFT code, 2 runs (193 atoms): 699 to 810 s each on 32 vCPUs (AMD EPYC).", "relaxations in r²SCAN and then in HSE06, in our DFT code (73 atoms): 315 s on 16 vCPUs (AMD EPYC).", "elastic bands in r²SCAN and then in HSE06, with their ends' relaxations, in our DFT code (73 atoms): 1,453 s on 16 vCPUs (AMD EPYC).", "HSE06 single point, in our DFT code (73 atoms): 193 s on 16 vCPUs (AMD EPYC)."]}